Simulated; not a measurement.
{"formula": "ZnTi4N2S", "space_group": "P-6m2", "property": "band gap", "method": {"name": "HSE06, without phonons or spin–orbit coupling", "program": "dft", "known_error": "In our tests HSE06 closed several narrow gaps, of up to 0.3 eV, and an optical one of 0.75 eV. A zero can also be false where the real crystal has a lower symmetry."}, "notes": ["The calculation keeps the crystal's symmetry, so it could miss a gap that needs orbitals or charges to order, or atoms to pair."], "values": {"band_gap_eV": 0.0}, "structure": {"cell": {"a": 3.092, "c": 12.139}, "sites": [["Zn", "1a", 0, 0, 0], ["Ti", "2g", 0, 0, 0.3603], ["Ti", "2h", "1/3", "2/3", 0.1786], ["N", "2i", "2/3", "1/3", 0.2653], ["S", "1d", "1/3", "2/3", 0.5]], "relaxed_in": "r²SCAN", "starting_structure": "a calculated one from the Open Quantum Materials Database"}, "ground_state": {"method": "r²SCAN", "program": "dft", "energy_above_hull_meV_per_atom": 58, "band_gap_eV": 0.0, "magnetic_order": "none"}, "run_times": {"this_property": ["HSE06 single point with band energies (8 atoms, 243 k-points, bands at 10 k-points): 45 s on 16 vCPUs (AMD EPYC).", "HSE06 single point (8 atoms, 243 k-points): 18 s on 16 vCPUs (AMD EPYC).", "Together these used 17 vCPU-minutes."]}}